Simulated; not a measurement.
{"formula": "TiTa2Nb2", "space_group": "C2/m", "property": "optical response and colour of a metal", "method": {"name": "r²SCAN", "program": "dft", "known_error": "In our tests on 21 metals, its reflectance near 633 nm missed the measured one by 4 percentage points in the median, but by 19 to 28 in copper, TiN and AuAl₂, and in an earlier test by 38 in VN."}, "notes": ["The spectrum is that of independent particles, without local fields or spin–orbit coupling. The free electrons' damping isn't calculated, but taken as 0.1 eV. The transitions between bands are smeared by 0.1 eV, and their lifetimes, which would smooth peaks and dips, are left out.", "A reflectance is a flat surface's at normal incidence, and the colour is that of its mirror reflection in daylight. They and ε are means over polarisations. The film is free-standing and has that mean ε, and the sunlight is AM1.5G. The sphere is far smaller than the wavelength, and a value for a range is a mean over photon energy. The dip is the lowest clear local minimum from 390 to 750 nm, and its place is only rough.", "The lowest plasmon is taken as the first energy at which ε₁ rises through zero with an ε₂ under 2, or under 5 if that zero is sharp. The strongest peak of energy loss can lie far higher. Over 8 eV ε₁ often grazes zero, so the plasmon can be many eV wide, and another zero could have counted. Its energy hasn't been tested against measurement."], "values": {"unscreened_plasma_energy_of_free_electrons_eV": 5.8, "least_unscreened_plasma_energy_over_polarisations_eV": 5.66, "polarisation_of_plasmon_and_onset": "none, as they are those of the mean ε", "lowest_plasmon_eV": 10.04, "interband_onset_eV": null, "reflectance_percent": {"450 nm": 49, "550 nm": 46, "633 nm": 56, "650 nm": 59}, "permittivity_at_633_nm": {"ε1": -5.1, "ε2": 12}, "dip_in_reflectance": {"wavelength_nm": 540, "reflectance_percent": 46}, "interband_ε2": {"0.5 eV": 128, "0.75 eV": 70, "1 eV": 36, "1.25 eV": 22, "1.5 eV": 15, "2 eV": 11, "3 eV": 17, "5 eV": 17}, "plasmonic_quality_−ε1/ε2_at_633_nm": 0.44, "colour_CIELAB": {"L*": 75, "a*": 6, "b*": -1, "C*": 6}, "sunlight_absorbed_by_an_opaque_piece_percent": 32, "daylight_through_a_10_nm_film_percent": 32, "width_of_hyperbolic_range_eV": 0.0, "absorption_of_a_small_sphere_in_water_um2_per_um3": {"400 to 700 nm": 16, "700 to 1350 nm": 3.6}, "mean_interband_ε2_from_800_to_2500_nm": 47}, "structure": {"cell": {"a": 13.615, "b": 4.642, "c": 2.851, "beta": 98.08}, "sites": [["Ti", "2a", 0, 0, 0], ["Ta", "4i", 0.2001, 0, 0.7699], ["Nb", "4i", 0.4013, 0, 0.5837]], "relaxed_in": "r²SCAN", "starting_structure": "a calculated one from the Alexandria database"}, "ground_state": {"method": "r²SCAN", "program": "dft", "energy_above_hull_meV_per_atom": 29, "magnetic_order": "none"}, "notes_on_the_results": {"notes": ["The free electrons' plasma energy is 5.80 eV (6.0 nearly perpendicular to the ab plane, 5.7 at 5° from a and 5.7 along b). The mean ε₁ first rises through zero at 2.20 eV, but with an ε₂ of 13 that is too damped to count as a plasmon. The lowest zero that is sharp, or has little loss, is the plasmon at 10.04 eV.", "Up to 8 eV, the mean ε₂ of the transitions between bands has a local peak of 19 at 4.7 eV. It is already over 1 at 0.3 eV, the lowest energy that is looked at, so no onset is given. A clear window, in which it stays under 1 just above the plasmon, is looked for only where the plasmon lies under 5 eV.", "Between 0.5 and 5 eV, a small sphere of it in water absorbs with its most prominent peak at 2.04 eV, where its cross-section for each volume is 18 μm² per μm³ and ε is −2.7 + 11i for the polarisation that absorbs most. By 5 eV that cross-section has risen further, to 31. The sphere's plasmon needs ε₁ near −3.5 and a small ε₂.", "From 2.16 eV to 2.31 eV, ε₁ is negative for one polarisation and positive for another, and that is the widest of several such stretches. But to count as hyperbolic it has to be larger in size than ε₂ in both, and no such range is 0.05 eV wide. Within that stretch it comes nearest at 2.21 eV, where ε is −1.1 + 13i at 38° from a and 0.93 + 13i at 30° from c."]}, "run_times": {"this_property": ["r²SCAN single point with independent-particle optics (5 atoms, 720 k-points, 52 empty bands, k·p interpolation between the k-points): 16 min on 4 vCPUs (AMD EPYC)."]}}